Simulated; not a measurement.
{"formula": "Sm2SnS5", "space_group": "Pbam", "property": "effective masses", "method": {"name": "r²SCAN without spin–orbit coupling or phonons, as the bare bands' conductivity masses, averaged over each edge's carriers at 300 K", "program": "Our DFT code and BoltzTraP2 26.3.1"}, "notes": ["A carrier's mass is the harmonic mean over directions.", "The distance to the next band is the least at one k-point, among the states within 0.1 eV of the edge.", "Spin–orbit coupling on its heavy atoms can change the masses markedly.", "Real 4f levels, which are left out, can lie within the gap, and then take the place of a band edge.", "Coordinates of k are in the reciprocal axes of the conventional cell.", "The remaining notes are on the crystal's structure and ground state.", "Sm is calculated as trivalent, with its 4f electrons held in the core, so their moment and levels are left out. Its PAW file is pslibrary's, regenerated with an added f projector that was set by agreement with VASP.", "The ground state's band edges weren't searched for again with spin–orbit coupling, so its gap with that may be too wide. The ground state's two gaps alone don't show whether spin–orbit coupling has inverted the bands.", "The ground state's values with spin–orbit coupling are our DFT code's without it, plus the changes that VASP finds in r²SCAN, since our DFT code can't add it with our PAW files that hold 4f electrons in the core."], "caution": "Some of these results are doubtful; see the notes after them.", "values": {"electron_mass_mₑ": 0.24, "electron_masses_by_direction_mₑ": {"along c": 0.19, "along b": 0.21, "along a": 0.36}, "electron_density_of_states_mass_mₑ": 0.22, "effective_density_of_conduction_states_at_300_K_per_cm3": 2.6e+18, "conduction_bottom_at": "Γ", "distance_to_the_next_conduction_band_eV": 1.08, "hole_mass_mₑ": 1.0, "hole_masses_by_direction_mₑ": {"along a": 0.63, "along c": 1.3, "along b": 1.6}, "hole_density_of_states_mass_mₑ": 1.6, "effective_density_of_valence_states_at_300_K_per_cm3": 5.1e+19, "valence_top_at": "near k = (0, 0, 0.12)", "distance_to_the_next_valence_band_eV": 0.0}, "structure": {"cell": {"a": 7.835, "b": 11.414, "c": 3.867}, "sites": [["Sm", "4g", 0.0356, 0.327, 0], ["Sn", "2b", 0, 0, 0.5], ["S", "2d", 0, 0.5, 0.5], ["S", "4g", 0.1711, 0.0912, 0], ["S", "4h", 0.1709, 0.8057, 0.5]], "relaxed_in": "r²SCAN", "starting_structure": "a calculated one from the Materials Project"}, "ground_state": {"method": "r²SCAN", "program": "our DFT code", "energy_above_hull_meV_per_atom": 0, "magnetic_order_without_4f_moments": "none"}, "notes_on_the_results": {"notes": ["The gap of these bands, 0.30 eV, is well under HSE06's, 0.75, so a light band's mass is probably too light.", "The remaining notes are on the crystal's structure and ground state.", "In r²SCAN, a gap as narrow as this crystal's is often half the real one, or less."], "on_the_method": {"known_error": "These bands' gap is far from HSE06's, which our tests don't cover, and a light band's mass can then be off by a factor of two or more."}}, "run_times": {"this_property": ["Our DFT code, r²SCAN single point with band energies, 6 runs (16 atoms, 72 k-points): from 7 s (bands at 40 k-points) to 21 s (bands at 320 k-points) on 16 vCPUs (AMD EPYC), summing to 95 s.", "BoltzTraP2, band interpolation and Boltzmann transport (16 atoms, 3 bands, 548 irreducible k-points): 13 s on 4 vCPUs (AMD EPYC).", "Together these used 26 vCPU-minutes."]}}